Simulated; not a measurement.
{"formula": "CaYPtCu", "space_group": "Amm2", "property": "Bader charges", "method": {"name": "r²SCAN, with Bader's analysis of the density", "program": "our DFT code", "known_error": "In our tests on over 100 crystals, our DFT code's and VASP's mean charges of an element differed by 0.01 e in the median, and by about 0.3 e at most, in perchlorates, where our DFT code's match a calculation with all the electrons."}, "notes": ["A Bader charge is not an oxidation state: in a salt it's usually smaller, and in an alloy it also counts how the atoms share the space.", "Our own script averages the atoms' charges, and gives any maximum of the density on a bond between two like atoms of a non-metal or metalloid to those atoms.", "Electrons between the atoms, as in an electride, count as an atom's unless the density has a maximum there.", "The values leave out spin–orbit coupling."], "values": {"mean_charges_e": {"Ca": 1.34, "Y": 1.64, "Pt": -1.96, "Cu": -1.03}, "mean_basin_volumes_Å3": {"Ca": 14.3, "Y": 17.3, "Pt": 32.8, "Cu": 25.4}}, "structure": {"cell": {"a": 4.223, "b": 3.927, "c": 10.823}, "sites": [["Ca", "2a", 0, 0, 0], ["Y", "2b", 0.5, 0, 0.2808], ["Pt", "2a", 0, 0, 0.7192], ["Cu", "2b", 0.5, 0, 0.5758]], "relaxed_in": "r²SCAN", "starting_structure": "a calculated one from the Alexandria database"}, "ground_state": {"method": "r²SCAN", "program": "our DFT code", "energy_above_hull_meV_per_atom": 44, "magnetic_order": "none"}, "run_times": {"this_property": ["Our DFT code, r²SCAN single point with Bader charges (4 atoms, 2,352 k-points): 40 s on 4 vCPUs (AMD EPYC)."]}}